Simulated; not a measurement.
{"material": "amorphous SiO₂/largely crystalline HfO₂ with an oxide layer of 50% Ag and 50% Ba", "family": "dipole layers between amorphous silica and largely crystalline hafnia", "design": {"dopant": "Ag", "codopant": "Ba", "share": 50}, "added_cations_1e14_per_cm2": {"Ag": 3.63, "Ba": 3.63}, "method": "Learned potentials made this structure. NEP89 quenched the two films, and PET-MAD relaxed them, and then, with every mass set to 25 u, melted the middle of the stack at 5000 K, held it at 3200 K for 4.5 ps, cooled it to 1400 K in 9 ps and then to 100 K, and relaxed it. r²SCAN at 500 eV (PAW, Γ point, dipole correction) then relaxed it for up to 12 steps, towards 0.12 eV/Å. Atoms tagged 0 stayed where the potentials put them, and those tagged 2 moved as one body. The undoped stacks' and crystalline oxides' values were calculated beforehand in the DFT code, with the same PAW files. A threshold shift is the vacuum step of a blank, which is the same stack with a layer of HfO₂, less this stack's.", "check_against_measurements": "This method missed its check: for six elements, differences between mean shifts were 0.32 V off, where 0.25 was allowed and predicting no change gives 0.44. That supports a large change's direction, and not its size. The other quantities are unchecked. No measured shift was compared for Ag. No measured shift was compared for Ba.", "limits": "There is no silicon channel, gate metal or fixed charge, and the layer was put at the interface by hand. The potentials have no explicit long-range electrostatics. PET-MAD's energies favour large dipoles more than r²SCAN's do, so it probably exaggerates differences between layers. The slab's free faces can set its gap. The melt's height is fixed by an assumed volume for each oxide, which the added thickness mostly repeats.", "note": "This is one small glass. Its step scatters from glass to glass by 0.6 to 1.2 V, depending on the layer, so only the mean of many is a prediction. A state's shares are as the DFT code divides it among the atoms, and another division would give other shares.", "zero_of_the_shifts": "The blank only adds HfO₂ to HfO₂, which should shift nothing, yet its vacuum step lies 0.26 ± 0.05 V from that of the stack with no layer, for an unknown cause. So the zero of these shifts is unsure by about that much, and those from the blank were mostly more negative than the measured ones.", "threshold_shift_of_all_cells_V": {"mean": -1.157, "standard_error": 0.089, "cells": 121, "mean_from_the_stack_with_no_layer": -0.899}, "r2SCAN": {"vacuum_step_hafnia_less_silica_eV": 0.657, "slab_gap_eV": 0.648, "highest_filled_state_shares": {"Si": 0.0, "O": 0.54, "Hf": 0.03, "Ba": 0.0, "Ag": 0.43}, "lowest_empty_state_shares": {"Si": 0.32, "O": 0.38, "Hf": 0.01, "Ba": 0.01, "Ag": 0.29}, "threshold_shift_V": -2.061, "largest_force_left_eV_per_angstrom": 0.212, "dopants": {"Ag": {"effective_coordination_number": 3.66, "oxygen_bond_angstrom": 2.26, "share_of_its_oxygens_on_Si": 0.5, "share_of_its_oxygens_on_Hf": 0.57}, "Ba": {"effective_coordination_number": 4.78, "oxygen_bond_angstrom": 2.686, "share_of_its_oxygens_on_Si": 0.62, "share_of_its_oxygens_on_Hf": 0.43}}, "Si_O_Si_bridges": 43, "oxygens_on_one_Si": 9, "O_O_bonds": 0}, "structure_from_the_learned_potentials": {"cell_angstrom": [10.5, 10.5, 29.0], "elements": "Si O Si O O Si Si O Si O O O O Si O Si O O O O Si O Si O O Si Si Si O O O O Si O O Si O O O Si O O O Si O Si O O O O O O O Si Si O O O O O O O Si Si Si O Si O O Si O O O Hf O O O Hf Hf O Hf O O O O O O O O O O Hf O O O Hf O O O Hf O O O O O Hf O O O Hf O Hf O Hf Hf O Hf O O O O O Hf Hf O Hf Hf O O O Hf O Hf Hf O O Hf O O O Hf O Hf Hf Ba Ag O Ba O Ag O Ag O Ag Ba O O Ba", "tags": "00001100011011111111101000011110101011010100110101001100111000000000110012211121221212212221111111212211222122122122121112221111221221122122211111111111111111", "positions_angstrom": [[4.75, 7.036, 8.727], [2.42, 5.132, 5.981], [0.911, 1.338, 6.246], [9.968, 1.146, 5.477], [0.3, 8.343, 14.753], [9.029, 5.788, 9.262], [4.015, 5.354, 6.359], [6.361, 6.863, 8.937], [9.177, 10.267, 5.91], [2.011, 4.173, 10.59], [5.049, 0.47, 12.281], [8.077, 5.046, 8.08], [1.72, 3.801, 13.125], [4.0, 1.038, 11.246], [1.501, 8.927, 9.897], [0.516, 9.869, 15.547], [8.308, 5.841, 10.774], [9.798, 7.266, 9.246], [4.561, 0.957, 9.664], [2.58, 0.202, 11.383], [1.371, 4.825, 9.306], [4.184, 5.686, 7.968], [1.897, 9.233, 11.459], [8.884, 2.545, 8.192], [4.571, 6.675, 5.571], [6.017, 2.934, 6.334], [1.333, 4.062, 6.575], [8.401, 1.424, 10.86], [1.899, 0.024, 15.181], [7.099, 0.398, 14.577], [3.696, 5.419, 12.121], [9.097, 10.41, 7.55], [8.913, 5.559, 12.254], [2.568, 8.235, 5.59], [3.78, 2.673, 11.697], [8.727, 3.839, 7.219], [0.294, 9.538, 17.118], [7.1, 1.062, 9.875], [7.56, 3.459, 6.129], [10.135, 8.257, 13.284], [10.188, 4.301, 6.582], [8.338, 0.61, 12.277], [1.618, 2.688, 5.74], [0.97, 7.788, 8.943], [1.746, 6.388, 9.121], [2.826, 4.017, 11.967], [4.386, 8.223, 7.667], [8.479, 2.965, 11.27], [6.209, 0.022, 7.586], [9.665, 0.812, 10.013], [0.701, 8.116, 7.408], [10.209, 9.089, 5.39], [10.257, 4.732, 9.475], [3.977, 7.005, 11.715], [6.171, 10.5, 5.956], [0.667, 1.459, 7.846], [0.474, 9.181, 12.248], [5.386, 7.529, 12.242], [3.982, 7.284, 10.12], [5.818, 1.536, 5.495], [7.659, 10.104, 5.38], [1.819, 3.884, 8.096], [4.148, 8.184, 6.044], [5.887, 1.155, 8.696], [1.2, 8.951, 6.104], [4.926, 4.071, 5.942], [9.696, 1.158, 8.436], [5.078, 9.391, 5.455], [9.939, 6.729, 12.712], [8.415, 10.448, 13.825], [1.77, 10.483, 6.116], [5.759, 2.565, 7.905], [2.785, 9.626, 18.298], [4.337, 2.449, 23.196], [0.337, 9.453, 21.607], [6.346, 5.296, 17.232], [9.197, 2.474, 17.978], [4.504, 8.771, 19.192], [7.003, 7.699, 22.093], [1.519, 7.652, 19.99], [4.34, 5.948, 23.194], [3.194, 0.7, 23.617], [7.12, 0.751, 20.01], [5.636, 7.698, 23.565], [5.238, 8.531, 17.402], [0.339, 5.951, 21.607], [5.588, 9.452, 21.609], [9.818, 0.378, 19.44], [0.384, 4.199, 23.562], [8.113, 2.449, 21.804], [8.116, 5.95, 21.802], [3.038, 1.213, 18.312], [6.667, 8.117, 19.684], [3.277, 4.719, 16.826], [5.765, 3.905, 14.993], [2.86, 5.278, 18.716], [7.904, 9.185, 17.567], [9.651, 8.187, 19.53], [8.444, 4.199, 23.615], [8.085, 4.135, 18.283], [5.585, 2.45, 21.608], [3.196, 7.7, 23.616], [1.044, 5.87, 17.953], [9.636, 4.262, 19.647], [0.334, 2.448, 21.604], [9.589, 2.448, 23.192], [3.193, 4.2, 23.62], [7.84, 5.114, 13.315], [5.635, 4.198, 23.565], [9.592, 9.448, 23.195], [4.092, 3.2, 18.823], [9.588, 5.948, 23.192], [0.387, 0.7, 23.564], [7.282, 5.195, 15.383], [1.752, 4.2, 22.091], [2.866, 9.45, 21.805], [0.848, 9.437, 19.218], [5.588, 5.949, 21.608], [8.575, 6.199, 18.335], [3.962, 6.866, 19.161], [1.692, 4.277, 20.004], [8.446, 0.701, 23.62], [4.339, 9.45, 23.194], [7.002, 0.699, 22.094], [1.432, 2.384, 17.922], [8.225, 9.642, 19.448], [4.866, 3.52, 16.768], [7.475, 7.174, 15.681], [2.863, 2.45, 21.806], [2.866, 5.948, 21.805], [5.794, 2.26, 19.546], [5.636, 0.701, 23.566], [1.752, 0.699, 22.09], [10.367, 6.202, 19.553], [9.753, 0.226, 14.754], [8.114, 9.45, 21.811], [1.754, 7.699, 22.091], [1.705, 0.785, 19.948], [8.445, 7.697, 23.619], [0.386, 7.701, 23.563], [7.002, 4.199, 22.091], [6.9, 3.963, 19.935], [0.101, 2.386, 19.419], [6.935, 7.413, 17.699], [0.898, 3.678, 15.885], [10.344, 3.538, 12.152], [8.814, 4.387, 16.145], [7.114, 8.558, 10.5], [3.993, 1.719, 16.531], [10.031, 7.249, 16.738], [6.531, 2.667, 17.684], [8.07, 0.9, 16.836], [8.61, 8.86, 13.329], [6.324, 7.608, 14.035], [6.306, 2.58, 12.988], [2.768, 8.045, 12.173], [4.649, 0.537, 19.316], [4.354, 10.05, 15.188]]}, "structure_after_r2SCAN": {"cell_angstrom": [10.5, 10.5, 29.0], "elements": "Si O Si O O Si Si O Si O O O O Si O Si O O O O Si O Si O O Si Si Si O O O O Si O O Si O O O Si O O O Si O Si O O O O O O O Si Si O O O O O O O Si Si Si O Si O O Si O O O Hf O O O Hf Hf O Hf O O O O O O O O O O Hf O O O Hf O O O Hf O O O O O Hf O O O Hf O Hf O Hf Hf O Hf O O O O O Hf Hf O Hf Hf O O O Hf O Hf Hf O O Hf O O O Hf O Hf Hf Ba Ag O Ba O Ag O Ag O Ag Ba O O Ba", "tags": "00001100011011111111101000011110101011010100110101001100111000000000110012211121221212212221111111212211222122122122121112221111221221122122211111111111111111", "positions_angstrom": [[4.75, 7.036, 8.727], [2.42, 5.132, 5.981], [0.911, 1.338, 6.246], [9.968, 1.146, 5.477], [0.344, 8.174, 14.602], [9.017, 5.805, 9.251], [4.015, 5.354, 6.359], [6.361, 6.863, 8.937], [9.177, 10.267, 5.91], [1.983, 4.097, 10.575], [5.137, 0.412, 12.146], [8.077, 5.046, 8.08], [1.673, 3.791, 13.108], [4.015, 1.016, 11.219], [1.544, 8.942, 9.844], [0.639, 9.734, 15.308], [8.264, 5.811, 10.73], [9.801, 7.269, 9.237], [4.542, 0.965, 9.62], [2.608, 0.164, 11.367], [1.352, 4.809, 9.319], [4.184, 5.686, 7.968], [1.896, 9.214, 11.43], [8.884, 2.545, 8.192], [4.571, 6.675, 5.571], [6.017, 2.934, 6.334], [1.333, 4.062, 6.575], [8.391, 1.383, 10.869], [1.988, -0.211, 14.73], [7.13, 0.186, 14.503], [3.636, 5.384, 12.084], [9.097, 10.41, 7.55], [8.86, 5.524, 12.191], [2.568, 8.235, 5.59], [3.762, 2.625, 11.723], [8.727, 3.839, 7.219], [0.51, 9.519, 16.902], [7.105, 1.074, 9.853], [7.56, 3.459, 6.129], [10.161, 8.123, 13.152], [10.188, 4.301, 6.582], [8.323, 0.461, 12.206], [1.618, 2.688, 5.74], [0.97, 7.788, 8.943], [1.725, 6.373, 9.134], [2.795, 3.966, 11.958], [4.386, 8.223, 7.667], [8.477, 2.901, 11.373], [6.209, 0.022, 7.586], [9.672, 0.835, 10.01], [0.701, 8.116, 7.408], [10.209, 9.089, 5.39], [10.238, 4.732, 9.486], [3.916, 6.958, 11.69], [6.171, 10.5, 5.956], [0.667, 1.459, 7.846], [0.427, 9.111, 12.118], [5.324, 7.481, 12.213], [3.963, 7.271, 10.099], [5.818, 1.536, 5.495], [7.659, 10.104, 5.38], [1.819, 3.884, 8.096], [4.148, 8.184, 6.044], [5.887, 1.155, 8.696], [1.2, 8.951, 6.104], [4.926, 4.071, 5.942], [9.696, 1.158, 8.436], [5.078, 9.391, 5.455], [10.018, 6.58, 12.583], [8.446, 10.264, 13.738], [1.77, 10.483, 6.116], [5.759, 2.565, 7.905], [2.965, 9.747, 18.158], [4.483, 2.488, 23.012], [0.483, 9.492, 21.424], [6.328, 5.303, 17.194], [9.2, 2.425, 17.797], [4.726, 9.067, 19.297], [7.149, 7.738, 21.91], [1.805, 7.593, 19.716], [4.486, 5.987, 23.011], [3.34, 0.739, 23.434], [7.255, 0.715, 19.805], [5.782, 7.736, 23.382], [5.497, 8.94, 17.498], [0.485, 5.99, 21.424], [5.734, 9.491, 21.426], [9.961, 0.325, 19.155], [0.53, 4.238, 23.379], [8.259, 2.488, 21.621], [8.262, 5.988, 21.619], [3.124, 1.404, 18.284], [6.87, 8.133, 19.702], [3.363, 5.021, 16.954], [5.644, 4.037, 14.924], [2.824, 5.884, 18.712], [8.097, 8.965, 17.487], [9.879, 8.183, 19.433], [8.59, 4.238, 23.432], [8.14, 4.128, 18.101], [5.731, 2.489, 21.425], [3.341, 7.739, 23.433], [0.976, 6.097, 17.741], [9.752, 4.219, 19.42], [0.48, 2.487, 21.421], [9.735, 2.487, 23.009], [3.339, 4.239, 23.437], [7.835, 5.068, 13.27], [5.781, 4.237, 23.382], [9.738, 9.487, 23.012], [4.221, 3.113, 18.73], [9.734, 5.987, 23.009], [0.533, 0.739, 23.381], [7.189, 5.27, 15.308], [1.898, 4.238, 21.908], [3.011, 9.489, 21.622], [1.039, 9.451, 18.974], [5.734, 5.988, 21.424], [8.521, 6.206, 18.334], [4.425, 7.093, 19.003], [1.874, 4.541, 19.798], [8.592, 0.74, 23.436], [4.485, 9.488, 23.011], [7.148, 0.738, 21.911], [1.451, 2.448, 17.798], [8.398, 9.577, 19.313], [4.824, 3.672, 16.786], [7.253, 7.227, 15.684], [3.008, 2.489, 21.623], [3.012, 5.987, 21.622], [5.961, 2.261, 19.388], [5.781, 0.74, 23.383], [1.898, 0.738, 21.907], [10.368, 6.173, 19.412], [9.812, 0.048, 14.584], [8.26, 9.489, 21.628], [1.9, 7.738, 21.908], [1.765, 0.816, 19.787], [8.591, 7.736, 23.436], [0.532, 7.74, 23.38], [7.147, 4.238, 21.908], [7.018, 3.975, 19.774], [0.104, 2.312, 19.232], [6.782, 7.345, 17.782], [0.978, 4.083, 15.973], [10.307, 3.436, 12.225], [8.772, 4.485, 16.021], [6.959, 8.627, 10.624], [3.925, 1.875, 16.413], [9.716, 7.386, 16.591], [6.568, 2.709, 17.486], [8.107, 0.751, 16.76], [8.612, 8.677, 13.208], [6.177, 7.691, 14.032], [6.319, 2.416, 13.196], [2.704, 7.981, 12.129], [4.672, 0.65, 19.388], [4.37, 10.026, 15.461]]}, "run_times": ["melt and quench of 2 cells with the learned potential PET-MAD, 64 runs (158 atoms): 1,926 to 5,491 s each on 4 vCPUs (AMD EPYC, Intel Xeon).", "r²SCAN relaxation, 122 runs (158 atoms): 113 to 1,238 s each on 16 vCPUs (AMD EPYC, Intel Xeon).", "HSE06 single point, 3 runs (158 atoms): 436 to 869 s each on 16 vCPUs (AMD EPYC, Intel Xeon)."]}